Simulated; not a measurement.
{"formula": "C8H20AuF6N4P", "space_group": "C2/m", "property": "orbital make-up of the electronic states", "method": {"name": "r²SCAN+rVV10, with Löwdin's projections of the states", "program": "our DFT code", "known_error": "In our tests on 61 crystals, our DFT code and VASP agreed within 0.05 eV on a centre and 1 point on a share nine times in ten, but another choice of orbitals often changes a share by 10 to 60% of itself, and typically moves a centre by 0.1 eV, or by 0.3 for an early metal's d and 0.7 for a metal's p."}, "notes": ["Our DFT code projects the states on free atoms' orbitals, made orthogonal by Löwdin's method, and our own script averages over energy, so counts and shares are approximate.", "A shell's centre is the mean energy of the middle 80% of its filled states, over all its element's atoms, and its marks are the means around their 10% and 90% points. Its count includes its share of the bonds, so a formally empty shell has one too.", "Energies are from the valence-band top, and states are counted down to −12 eV. A shell may have gaps between its marks, so its centre is a mean and needn't be a level. Weight in a distant band can pull a mark far out, and the centre too.", "The shares of the highest filled and the lowest empty state are means over any states that are degenerate with them. Those within 0.3 eV can differ, since a flatter band nearby can outweigh that state.", "The rest of the states lies in shells that aren't named, such as most elements' outer s, or in no orbital, as between the atoms. Most metals' empty p shells aren't projected on, so their neighbours' counts and shares take in part of that weight.", "These states are calculated without spin–orbit coupling, which would split Au 5d.", "The remaining notes are on the crystal's structure and ground state.", "In a crystal of molecules, the gap in r²SCAN+rVV10 was typically 35 to 45% narrower than by G₀W₀ in our tests."], "caution": "Some of these results are doubtful; see the notes after them.", "structure": {"cell": {"a": 12.133, "b": 6.965, "c": 8.543, "beta": 98.71}, "sites": [["N", "4i", 0.2128, 0, 0.2189], ["N", "4i", 0.2412, 0, 0.9623], ["H", "4i", 0.1139, 0, 0.768], ["H", "4i", 0.2039, 0, 0.4584], ["H", "4i", 0.2963, 0, 0.253], ["H", "4i", 0.4021, 0, 0.9077], ["H", "8j", 0.0942, 0.1279, 0.3433], ["H", "8j", 0.1118, 0.3722, 0.9169], ["H", "8j", 0.2364, 0.1272, 0.7392], ["Au", "2a", 0, 0, 0], ["C", "4i", 0.1464, 0, 0.3473], ["C", "4i", 0.1694, 0, 0.0662], ["C", "4i", 0.2046, 0, 0.792], ["C", "4i", 0.3616, 0, 0.0127], ["P", "2d", 0, 0.5, 0.5], ["F", "4i", 0.4166, 0, 0.6306], ["F", "8j", 0.075, 0.3358, 0.5993]], "relaxed_in": "r²SCAN+rVV10", "starting_structure": "a measured one from the Crystallography Open Database"}, "values": {"filled_shells": {"N 2p": {"electrons_per_atom": 3.4, "centre_eV": -5.1, "lower_mark_eV": -9.8, "upper_mark_eV": -0.2}, "H 1s": {"electrons_per_atom": 0.7, "centre_eV": -5.46, "lower_mark_eV": -10.3, "upper_mark_eV": -2.6}, "Au 5d": {"electrons_per_atom": 9.5, "centre_eV": -1.97, "lower_mark_eV": -4.4, "upper_mark_eV": -1.3}, "C 2p": {"electrons_per_atom": 3.0, "centre_eV": -5.05, "lower_mark_eV": -8.0, "upper_mark_eV": -2.5}, "P 3p": {"electrons_per_atom": 0.8, "centre_eV": -8.28, "lower_mark_eV": -8.4, "upper_mark_eV": -7.9}, "F 2p": {"electrons_per_atom": 5.6, "centre_eV": -5.16, "lower_mark_eV": -8.5, "upper_mark_eV": -3.2}}, "shares_within_0.3_eV_of_the_valence_band_top_percent": {"N 2p": 70, "H 1s": 15, "C 2p": 7, "Au 5d": 3, "the rest": 4}, "shares_within_0.3_eV_of_the_conduction_band_bottom_percent": {"C 2p": 40, "N 2p": 25, "H 1s": 11, "the rest": 24}, "shares_of_the_highest_filled_state_percent": {"N 2p": 74, "H 1s": 15, "C 2p": 7, "Au 5d": 1, "the rest": 1}, "shares_of_the_lowest_empty_state_percent": {"C 2p": 38, "N 2p": 23, "H 1s": 12, "the rest": 26}}, "ground_state": {"method": "r²SCAN+rVV10", "program": "our DFT code", "energy_above_hull_meV_per_atom": 154, "magnetic_order": "none"}, "notes_on_the_results": {"notes": ["What a shell has below the lowest energy that is counted, as in the 2s bands of N, O and F, is left out, so its count can be short. That limit may run through a band here, so the marks and centres of H 1s may depend on it.", "The remaining notes are on the crystal's structure and ground state.", "Its volume ends 5% smaller than in the measured structure from which it began. The calculation leaves out thermal and zero-point expansion."]}, "run_times": {"this_property": ["Our DFT code, r²SCAN+rVV10 single point with density of states (40 atoms, 75 k-points, 700-point k-mesh for the density of states): 53 s on 16 vCPUs (AMD EPYC)."]}}